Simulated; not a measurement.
{"formula": "SrCl2", "space_group": "Fm-3m", "property": "the optical frequencies, with the atoms that move in each", "method": {"name": "lattice dynamics at Γ, starting from the crystal as relaxed in B3LYP", "program": "our DFT code", "run_in": "B3LYP", "as_run": ["Our DFT code calculated the vibrations at Γ by perturbation theory in B3LYP, for the relaxed crystal."], "in_general": "The harmonic frequencies at the zone centre of the primitive cell are calculated in the ground state's own method and magnetic order, for a metal or an insulator. They leave out the longitudinal shift, anharmonicity and the rest of the zone, so they can't show that a crystal is stable. Against 15 or more crystals' measurements, r²SCAN's and HSE06's highest frequency was typically 2 or 3% off, more if soft. Our DFT code gives the force constants, or VASP the forces on displaced atoms, from which our own scripts take them. The scripts impose the crystal's symmetry and the acoustic sum rule, and find the modes."}, "notes": ["Our DFT code calculated the vibrations at Γ by perturbation theory in B3LYP, for the relaxed crystal."], "values": {"lowest_optical_vibration_at_Γ_in_cm⁻¹": 124, "highest_vibration_at_Γ_without_the_longitudinal_shift_in_cm⁻¹": 173}, "structure": {"cell": {"a": 7.091}, "sites": [["Sr", "4a", 0, 0, 0], ["Cl", "8c", 0.25, 0.25, 0.25]], "relaxed_in": "B3LYP", "starting_structure": "a measured one from the Crystallography Open Database"}, "notes_on_the_results": {"notes": ["Optical vibrations at Γ in cm⁻¹, each with the element that has the largest share of its kinetic energy: 124 (×3, 55% Cl), 173 (×3, 100% Cl). In a polar crystal these are the transverse frequencies.", "Each element's frequency in cm⁻¹, if one of its atoms moved in every primitive cell, all in step, with the other atoms held, as a root mean square over sites and directions: Sr 83 and Cl 138. The root mean square of all the frequencies at Γ, with the three acoustic ones as zero, is 123 cm⁻¹."]}, "run_times": {"this_calculation": ["Our DFT code, B3LYP DFPT Γ-point phonons with their ground state (3 atoms, 5×5×5 k-mesh): 26 s on 16 vCPUs (Intel Xeon)."]}}